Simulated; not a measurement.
{"formula": "MnAg2Au", "space_group": "I-4m2", "property": "magnetic ground state among collinear orders", "method": {"name": "r²SCAN", "program": "dft", "known_error": "On metals of V to Ni other than oxides and halides in our tests, it told rightly whether a magnet has a net moment or is an antiferromagnet in 82 of 96, made strong magnets' net moments 14% too large on average, and gave moments to 13 of 22 that have no magnetic order. Its competing phases and elements may have used any of our builds. Put on one zero, their energies agreed within 0.13 meV per atom in nine of ten, but about one magnetic run in fifty ended in another state."}, "notes": ["The moments are spins alone, and a site's is that within a sphere whose radius is about 0.4 of its atom's shortest bond.", "The values with spin–orbit coupling rest on a further run, with no atom moved and the spins started along c. All the others leave it out.", "Plain r²SCAN's moments in the antiferromagnetic metals that we tested were about right where the measured ones are large, but 1 to 2 μB too high where those are about 2 μB or less. Plain r²SCAN also gives moments, small or large, to many metals that have no magnetic order."], "caution": "Some of these results are doubtful; see the notes after them.", "structure": {"cell": {"a": 4.149, "c": 7.87}, "sites": [["Mn", "2a", 0, 0, 0], ["Ag", "2b", 0, 0, 0.5], ["Ag", "2c", 0, 0.5, 0.25], ["Au", "2d", 0, 0.5, 0.75]], "relaxed_in": "r²SCAN", "starting_structure": "a calculated one from the Alexandria database"}, "values": {"magnetic_order": "antiferromagnetic", "kind_of_order_is_decided_in_this_method": true, "net_moment_μB_per_formula_unit": 0.0, "site_moments_μB": {"Mn": [4.35, -4.35]}, "with_spin_orbit": {"sizes_of_spin_moments_μB": {"Mn": 4.34}}, "without_it_on_the_same_k_points": {"sizes_of_spin_moments_μB": {"Mn": 4.35}}, "list_of_orders": [{"order": "parallel spins", "energy_meV_per_magnetic_atom": 0}, {"order": "the ground state's order (spins opposed in half of the Mn–Mn pairs at 4.11 Å, half at 4.94 Å and all at 5.81 Å)", "energy_meV_per_magnetic_atom": 7.3}, {"order": "spins opposed in half of the Mn–Mn pairs at 4.11 Å, half at 4.94 Å and half at 5.81 Å", "energy_meV_per_magnetic_atom": 60}, {"order": "spins opposed in all of the Mn–Mn pairs at 4.11 Å, half at 4.94 Å and none at 5.81 Å", "energy_meV_per_magnetic_atom": 61}]}, "ground_state": {"method": "r²SCAN", "program": "dft", "energy_above_hull_meV_per_atom": 77}, "notes_on_the_results": {"notes": ["By their coarse meshes of k-points, the list's energies can be several meV off.", "Spins are opposed in half of the Mn–Mn pairs at 4.15 Å and in half at 4.91 Å. The spins form alternating (101) layers, 3.7 Å apart.", "This is the lowest state found from five collinear starts. The list's distances and energies, per Mn, are from rougher runs with fewer k-points, on the structure relaxed from parallel spins. With the two compared states relaxed and with the full k-points, this state lies 4.5 meV per Mn below parallel spins. The list leaves out further states, from +105 up.", "In its magnetic order, a distortion strains the crystal by up to 0.4%, which is averaged out in the structure that is given."]}}